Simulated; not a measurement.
{"material": "amorphous SiO₂/largely crystalline HfO₂ with an oxide layer of 75% Ce and 25% V", "family": "dipole layers between amorphous silica and largely crystalline hafnia", "design": {"dopant": "V", "codopant": "Ce", "share": 75}, "added_cations_1e14_per_cm2": {"Ce": 5.44, "V": 1.81}, "method": "Learned potentials made this structure. NEP89 quenched the two films, and PET-MAD relaxed them, and then, with every mass set to 25 u, melted the middle of the stack at 5000 K, held it at 3200 K for 4.5 ps, cooled it to 1400 K in 9 ps and then to 100 K, and relaxed it. r²SCAN at 500 eV (PAW, Γ point, dipole correction) then relaxed it for up to 12 steps, towards 0.12 eV/Å. Atoms tagged 0 stayed where the potentials put them, and those tagged 2 moved as one body. The undoped stacks' and crystalline oxides' values were calculated beforehand in the DFT code, with the same PAW files. A threshold shift is the vacuum step of a blank, which is the same stack with a layer of HfO₂, less this stack's.", "check_against_measurements": "This method missed its check: for six elements, differences between mean shifts were 0.32 V off, where 0.25 was allowed and predicting no change gives 0.44. That supports a large change's direction, and not its size. The other quantities are unchecked. No measured shift was compared for Ce. No measured shift was compared for V.", "limits": "There is no silicon channel, gate metal or fixed charge, and the layer was put at the interface by hand. The potentials have no explicit long-range electrostatics. PET-MAD's energies favour large dipoles more than r²SCAN's do, so it probably exaggerates differences between layers. The slab's free faces can set its gap. The melt's height is fixed by an assumed volume for each oxide, which the added thickness mostly repeats.", "note": "This is one small glass. Its step scatters from glass to glass by 0.6 to 1.2 V, depending on the layer, so only the mean of many is a prediction. A state's shares are as the DFT code divides it among the atoms, and another division would give other shares.", "zero_of_the_shifts": "The blank only adds HfO₂ to HfO₂, which should shift nothing, yet its vacuum step lies 0.26 ± 0.05 V from that of the stack with no layer, for an unknown cause. So the zero of these shifts is unsure by about that much, and those from the blank were mostly more negative than the measured ones.", "threshold_shift_of_all_cells_V": {"mean": -0.461, "standard_error": 0.061, "cells": 122, "mean_from_the_stack_with_no_layer": -0.198}, "r2SCAN": {"vacuum_step_hafnia_less_silica_eV": -1.679, "slab_gap_eV": 1.868, "highest_filled_state_shares": {"Si": 0.0, "O": 0.95, "Hf": 0.05, "Ce": 0.0, "V": 0.0}, "lowest_empty_state_shares": {"Si": 0.0, "O": 0.04, "Hf": 0.0, "Ce": 0.96, "V": 0.0}, "threshold_shift_V": -0.115, "largest_force_left_eV_per_angstrom": 0.891, "dopants": {"Ce": {"effective_coordination_number": 4.76, "oxygen_bond_angstrom": 2.21, "share_of_its_oxygens_on_Si": 0.35, "share_of_its_oxygens_on_Hf": 0.35}, "V": {"effective_coordination_number": 3.96, "oxygen_bond_angstrom": 1.728, "share_of_its_oxygens_on_Si": 0.0, "share_of_its_oxygens_on_Hf": 0.67}}, "Si_O_Si_bridges": 45, "oxygens_on_one_Si": 7, "O_O_bonds": 0}, "structure_from_the_learned_potentials": {"cell_angstrom": [10.5, 10.5, 30.0], "elements": "Si O O Si O O Si O O O O O O O O O O O Si Si O Si O O O O Si Si O O Si O O Si Si O Si O Si Si O O O O Si Si O O O O O O O Si Si O O O Si Si Si O O Si O O O Si O O O Si O O O O Hf O O O O Hf O O O O Hf O O O O O O Hf O Hf O O Hf O O O O Hf Hf Hf Hf Hf O Hf Hf Hf Hf O Hf Hf Hf O Hf O O O O Hf O Hf O O O O O O O O O O Hf O O Hf O Hf O O O Ce Ce O O O Ce O O O Ce O O Ce V O O O O V O Ce O O O", "tags": "0010011010001101100100001001101110110010011110000110110111001001011101011112112111121122221212222122122211212111212211221112211122121222112221121111111111111111111111111", "positions_angstrom": [[9.808, 4.388, 6.252], [6.827, 3.411, 8.046], [7.69, 3.457, 12.102], [0.954, 9.727, 6.699], [6.502, 7.398, 5.703], [4.625, 6.737, 10.315], [2.97, 4.465, 9.454], [2.878, 5.903, 8.608], [8.982, 7.765, 9.894], [0.759, 0.532, 5.714], [5.803, 4.938, 6.255], [9.678, 7.114, 7.707], [3.175, 7.624, 15.45], [6.497, 1.301, 15.608], [9.866, 4.404, 7.867], [3.461, 8.59, 9.201], [9.835, 1.239, 12.297], [4.779, 7.23, 7.54], [6.358, 0.833, 6.687], [8.726, 0.382, 11.451], [8.28, 4.0, 5.858], [10.03, 7.358, 6.144], [0.396, 3.266, 5.759], [7.738, 0.859, 7.586], [6.263, 4.867, 10.294], [0.888, 8.255, 6.018], [6.811, 3.658, 6.449], [8.481, 7.612, 11.921], [1.043, 8.829, 9.874], [4.859, 0.7, 7.403], [0.109, 4.598, 9.283], [1.21, 10.392, 15.94], [5.7, 5.977, 12.768], [3.263, 0.778, 7.838], [5.844, 3.608, 9.327], [3.197, 4.389, 11.056], [3.914, 7.117, 8.884], [10.159, 9.804, 7.721], [6.516, 2.404, 11.806], [6.037, 6.415, 6.898], [4.265, 3.652, 8.865], [5.24, 2.668, 12.722], [6.109, 2.31, 10.238], [1.519, 3.805, 9.167], [5.942, 6.252, 11.107], [0.844, 1.93, 6.564], [7.196, 6.24, 8.057], [6.655, 10.052, 5.706], [10.175, 5.834, 5.577], [8.835, 2.196, 14.609], [0.49, 6.113, 9.802], [2.39, 1.992, 7.127], [10.257, 7.667, 11.905], [2.542, 9.551, 10.103], [7.415, 8.677, 6.1], [8.48, 9.373, 11.94], [9.572, 3.978, 10.342], [2.919, 0.554, 9.466], [9.21, 0.554, 8.233], [8.287, 7.394, 8.475], [10.04, 2.341, 13.524], [6.299, 2.237, 5.843], [8.869, 8.301, 5.456], [0.104, 7.595, 10.333], [10.222, 1.77, 7.764], [6.957, 7.491, 11.082], [7.251, 0.944, 12.047], [6.344, 7.032, 13.941], [7.6, 8.695, 7.743], [8.995, 0.51, 9.855], [2.43, 9.941, 7.367], [8.992, 4.362, 11.81], [1.112, 5.437, 18.693], [5.519, 8.144, 20.538], [6.038, 2.618, 20.582], [6.17, 8.918, 24.533], [0.766, 1.907, 16.361], [2.682, 7.824, 20.509], [2.672, 8.921, 24.534], [0.434, 8.336, 19.53], [8.138, 8.445, 18.866], [7.802, 1.578, 20.452], [0.516, 3.03, 19.53], [4.417, 6.516, 22.53], [9.841, 5.368, 20.715], [2.811, 9.428, 11.684], [4.415, 2.518, 24.106], [9.668, 6.479, 24.491], [0.919, 9.24, 22.721], [2.668, 3.666, 24.544], [7.751, 0.468, 18.796], [6.166, 1.225, 24.477], [6.58, 6.497, 15.452], [2.669, 10.355, 23.001], [0.911, 1.27, 22.521], [6.171, 10.356, 23.004], [4.414, 1.265, 22.521], [7.807, 7.658, 13.505], [9.67, 10.36, 23.007], [9.67, 8.923, 24.539], [7.007, 9.155, 16.043], [4.42, 9.238, 22.715], [7.919, 1.269, 22.525], [4.42, 7.772, 24.111], [2.59, 3.914, 19.07], [7.671, 7.367, 17.056], [0.916, 2.518, 24.111], [9.565, 9.86, 18.545], [6.163, 3.666, 24.534], [0.959, 6.512, 20.417], [9.701, 4.519, 18.774], [6.332, 9.312, 19.252], [7.921, 7.772, 24.112], [5.855, 7.734, 17.921], [6.167, 5.106, 23.01], [2.667, 5.107, 23.017], [5.995, 4.057, 19.136], [8.326, 5.691, 17.899], [0.919, 7.774, 24.116], [9.667, 1.227, 24.482], [6.018, 5.294, 20.79], [2.602, 5.276, 20.869], [2.717, 10.469, 20.752], [9.669, 5.109, 23.018], [7.922, 6.518, 22.529], [1.047, 1.412, 20.45], [10.0, 3.461, 16.978], [1.049, 0.147, 18.878], [7.919, 3.992, 22.724], [7.923, 9.241, 22.719], [2.778, 2.516, 20.562], [2.669, 6.479, 24.487], [10.105, 3.836, 12.877], [2.665, 1.224, 24.472], [0.918, 3.993, 22.729], [6.172, 6.476, 24.482], [4.459, 6.542, 20.449], [3.832, 3.45, 15.038], [4.414, 3.989, 22.719], [7.917, 2.52, 24.111], [9.666, 3.669, 24.543], [4.467, 1.307, 20.272], [6.267, 3.501, 17.173], [0.915, 6.52, 22.533], [8.588, 5.888, 11.912], [4.516, 2.031, 16.468], [2.701, 8.019, 13.387], [9.659, 0.859, 17.159], [2.731, 6.067, 13.124], [6.248, 0.159, 20.897], [3.611, 4.098, 13.115], [9.642, 8.515, 16.872], [0.71, 8.138, 14.49], [8.116, 3.24, 19.253], [7.17, 10.106, 14.225], [4.858, 0.11, 18.632], [4.063, 0.152, 15.66], [4.563, 8.721, 16.331], [0.015, 9.265, 15.475], [4.249, 5.25, 18.842], [9.634, 0.461, 20.69], [9.3, 10.012, 14.569], [2.27, 2.709, 17.371], [2.085, 9.141, 19.47], [0.92, 2.231, 14.393], [8.031, 2.394, 16.639], [5.354, 8.365, 13.961], [4.409, 2.76, 18.761], [2.83, 8.786, 18.09]]}, "structure_after_r2SCAN": {"cell_angstrom": [10.5, 10.5, 30.0], "elements": "Si O O Si O O Si O O O O O O O O O O O Si Si O Si O O O O Si Si O O Si O O Si Si O Si O Si Si O O O O Si Si O O O O O O O Si Si O O O Si Si Si O O Si O O O Si O O O Si O O O O Hf O O O O Hf O O O O Hf O O O O O O Hf O Hf O O Hf O O O O Hf Hf Hf Hf Hf O Hf Hf Hf Hf O Hf Hf Hf O Hf O O O O Hf O Hf O O O O O O O O O O Hf O O Hf O Hf O O O Ce Ce O O O Ce O O O Ce O O Ce V O O O O V O Ce O O O", "tags": "0010011010001101100100001001101110110010011110000110110111001001011101011112112111121122221212222122122211212111212211221112211122121222112221121111111111111111111111111", "positions_angstrom": [[9.808, 4.388, 6.252], [6.827, 3.411, 8.046], [7.653, 3.324, 12.017], [0.954, 9.727, 6.699], [6.502, 7.398, 5.703], [4.644, 6.676, 10.271], [2.951, 4.452, 9.4], [2.878, 5.903, 8.608], [9.029, 7.7, 9.899], [0.759, 0.532, 5.714], [5.803, 4.938, 6.255], [9.678, 7.114, 7.707], [3.2, 7.867, 15.219], [6.083, 0.756, 15.549], [9.866, 4.404, 7.867], [3.528, 8.603, 9.251], [9.733, 1.032, 12.285], [4.779, 7.23, 7.54], [6.358, 0.833, 6.687], [8.635, 0.232, 11.399], [8.28, 4.0, 5.858], [10.03, 7.358, 6.144], [0.396, 3.266, 5.759], [7.738, 0.859, 7.586], [6.277, 4.776, 10.269], [0.888, 8.255, 6.018], [6.811, 3.658, 6.449], [8.528, 7.454, 11.845], [1.094, 8.75, 9.799], [4.859, 0.7, 7.403], [0.121, 4.511, 9.282], [1.034, 9.744, 15.738], [5.717, 5.871, 12.666], [3.263, 0.778, 7.838], [5.828, 3.542, 9.311], [3.104, 4.396, 11.002], [3.914, 7.117, 8.884], [10.159, 9.804, 7.721], [6.452, 2.286, 11.78], [6.037, 6.415, 6.898], [4.265, 3.652, 8.865], [5.222, 2.567, 12.756], [6.013, 2.226, 10.216], [1.535, 3.755, 9.07], [5.949, 6.164, 11.024], [0.844, 1.93, 6.564], [7.196, 6.24, 8.057], [6.655, 10.052, 5.706], [10.175, 5.834, 5.577], [8.552, 1.739, 14.559], [0.496, 6.028, 9.801], [2.39, 1.992, 7.127], [10.341, 7.635, 11.874], [2.547, 9.552, 10.102], [7.415, 8.677, 6.1], [8.411, 9.216, 11.87], [9.702, 3.809, 10.4], [2.916, 0.554, 9.46], [9.21, 0.554, 8.233], [8.287, 7.394, 8.475], [9.821, 2.029, 13.587], [6.299, 2.237, 5.843], [8.869, 8.301, 5.456], [0.162, 7.531, 10.282], [10.222, 1.77, 7.764], [7.021, 7.333, 10.994], [7.154, 0.793, 11.955], [6.357, 6.884, 13.852], [7.6, 8.695, 7.743], [8.96, 0.429, 9.833], [2.43, 9.941, 7.367], [9.01, 4.178, 11.829], [0.855, 4.909, 18.598], [5.313, 7.511, 20.466], [5.8, 2.044, 20.482], [5.933, 8.34, 24.426], [0.644, 1.261, 16.367], [2.47, 7.263, 20.359], [2.435, 8.343, 24.428], [0.216, 7.823, 19.461], [7.914, 7.898, 18.875], [7.571, 1.027, 20.37], [0.291, 2.487, 19.454], [4.18, 5.937, 22.424], [9.608, 4.813, 20.608], [2.706, 9.486, 11.694], [4.178, 1.94, 24.0], [9.431, 5.901, 24.385], [0.682, 8.662, 22.615], [2.432, 3.088, 24.437], [7.535, -0.039, 18.686], [5.929, 0.647, 24.371], [6.542, 6.149, 15.262], [2.432, 9.777, 22.894], [0.674, 0.692, 22.415], [5.934, 9.778, 22.898], [4.178, 0.687, 22.414], [7.84, 7.448, 13.414], [9.433, 9.782, 22.901], [9.433, 8.345, 24.432], [6.97, 8.827, 15.985], [4.183, 8.66, 22.609], [7.682, 0.691, 22.418], [4.183, 7.194, 24.004], [2.356, 3.399, 18.974], [7.445, 6.932, 16.954], [0.679, 1.94, 24.005], [9.338, 9.298, 18.537], [5.926, 3.088, 24.427], [0.709, 5.969, 20.31], [9.445, 3.985, 18.646], [6.119, 8.707, 19.234], [7.684, 7.194, 24.005], [5.598, 7.421, 17.69], [5.93, 4.528, 22.904], [2.43, 4.529, 22.91], [5.787, 3.497, 19.056], [8.109, 5.227, 17.82], [0.682, 7.196, 24.01], [9.43, 0.649, 24.375], [5.766, 4.71, 20.698], [2.358, 4.722, 20.765], [2.488, 9.9, 20.642], [9.432, 4.531, 22.911], [7.685, 5.94, 22.422], [0.83, 0.865, 20.344], [9.704, 2.733, 16.98], [0.866, -0.356, 18.723], [7.682, 3.414, 22.618], [7.686, 8.662, 22.612], [2.571, 1.944, 20.416], [2.432, 5.901, 24.381], [9.933, 3.562, 13.028], [2.428, 0.646, 24.366], [0.681, 3.415, 22.623], [5.935, 5.898, 24.375], [4.199, 5.958, 20.354], [3.554, 3.63, 14.889], [4.177, 3.411, 22.612], [7.68, 1.942, 24.004], [9.429, 3.091, 24.437], [4.244, 0.745, 20.125], [6.165, 3.04, 17.073], [0.678, 5.942, 22.427], [8.737, 5.742, 11.856], [4.255, 2.107, 16.16], [2.111, 8.122, 13.389], [9.497, 0.148, 17.017], [2.847, 6.294, 12.95], [6.023, -0.397, 20.804], [3.753, 4.308, 12.994], [9.41, 7.94, 16.898], [0.291, 7.481, 14.601], [7.884, 2.702, 19.206], [7.102, 9.812, 14.056], [4.639, -0.52, 18.559], [3.342, 0.289, 15.799], [4.471, 8.945, 16.301], [-0.302, 8.732, 15.494], [4.037, 4.706, 18.719], [9.411, -0.11, 20.578], [9.168, 9.606, 14.472], [2.041, 2.419, 17.206], [1.881, 8.595, 19.334], [0.639, 1.747, 14.493], [7.79, 1.63, 16.653], [5.477, 8.274, 13.874], [4.214, 2.21, 18.602], [2.599, 8.25, 17.945]]}, "run_times": ["melt and quench of 2 cells with the learned potential PET-MAD, 64 runs (169 atoms): 2,076 to 7,426 s each on 4 vCPUs (AMD EPYC, Intel Xeon).", "r²SCAN relaxation, 126 runs (169 atoms): 527 to 4,284 s each on 16 vCPUs (AMD EPYC, Intel Xeon).", "HSE06 single point, 4 runs (169 atoms): 1,064 to 1,341 s each on 16 vCPUs (AMD EPYC, Intel Xeon).", "r²SCAN relaxation, with no result as it passed its time limit: 21,604 s on 16 vCPUs (Intel Xeon)."]}